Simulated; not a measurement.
{"formula": "BaSr2PbF8", "space_group": "I4/mmm", "property": "refractive index and optical absorption", "method": {"name": "r²SCAN with spin–orbit coupling, by independent particles, with the shift that would give HSE06's gap without the coupling, and without excitons, local fields or phonons", "program": "dft", "known_error": "In our tests it missed 15 measured gaps of compounds of Tl, Pb or Bi by 0.4 eV on average, mostly too low, and eight refractive indices were 4% too high."}, "notes": ["Each transition is smeared by 0.1 eV, which limits how well an onset is placed.", "In our tests on five halides of Tl or Pb, HSE06's gap with the coupling was 0.4 to 1.0 eV narrower than the measured one.", "The remaining notes are on the crystal's structure and ground state.", "Without spin–orbit coupling, the gap in r²SCAN of a halide of Tl or Pb is typically about 10% too narrow.", "With spin–orbit coupling a gap in r²SCAN is usually too narrow, so it needn't be nearer the real one than the gap without."], "structure": {"cell": {"a": 5.913, "c": 11.898}, "sites": [["Ba", "2a", 0, 0, 0], ["Sr", "4d", 0, 0.5, 0.25], ["Pb", "2b", 0, 0, 0.5], ["F", "16m", 0.2445, 0.2445, 0.3697]], "relaxed_in": "r²SCAN", "starting_structure": "a calculated one, made by putting other elements into a structure from the Materials Project or the Crystallography Open Database and relaxing it with the learned potential PET-OMat"}, "values": {"refractive_index_at_long_wavelengths": 1.58, "electronic_permittivity": 2.49, "refractive_index_at_589_nm": 1.59, "refractive_index_at_589_nm_by_polarisation": {"across c": 1.59, "along c": 1.6}, "birefringence_at_long_wavelengths": 0.003, "birefringence_at_589_nm": 0.003, "abbe_number": 53, "onset_of_direct_absorption_at_1_per_μm_eV": 6.33, "onset_above_band_gap_eV": 0.11, "onset_of_direct_absorption_at_10_per_μm_eV": 6.33, "direct_absorption_at_589_nm_per_μm": 0, "efficiency_of_an_ideal_solar_cell_0.5_μm_thick_by_direct_absorption_percent": 0.0}, "ground_state": {"method": "r²SCAN", "program": "dft", "energy_above_hull_meV_per_atom": 10, "magnetic_order": "none"}, "notes_on_the_results": {"notes": ["Every transition is moved up by 0.99 eV, which without the coupling would make the least direct gap 6.97 eV, as in HSE06. The coupling narrows r²SCAN's least direct gap by 0.63 eV, to 5.34 eV, which the shift makes 6.33 eV. It narrows r²SCAN's band gap by 0.55 eV, and the same change turns the 6.78 eV in HSE06 into 6.23 eV.", "Up to 13 eV, the mean ε₂, smoothed by 0.1 eV, has peaks of 2.2 at 6.5 eV, 2.4 at 8.1 eV and 1.6 at 9.8 eV.", "Without the coupling, by the same functional and shift, absorption would reach 1 per μm at 6.97 eV, which is 0.19 eV above its band gap of 6.78 eV; the index at 589 nm would be 1.58; the Abbe number would be 59.3; a film's efficiency would be 0.0%."]}, "run_times": {"this_property": ["r²SCAN single point, 2 runs (12 atoms): 4 s (75 k-points) and 12 s (200 k-points) on 4 vCPUs.", "HSE06 single point with band energies (12 atoms, 32 k-points, bands at 4 k-points): 9 s on 16 vCPUs (AMD EPYC).", "r²SCAN+SOC single point with band energies (12 atoms, 75 k-points, with a search for the band edges over many further k-points): 11 s on 16 vCPUs (AMD EPYC).", "r²SCAN+SOC single point with independent-particle optics (12 atoms, 75 k-points, 9,375-point k-mesh for the optics, 222 bands): 7.8 min on 16 vCPUs (AMD EPYC).", "r²SCAN single point with independent-particle optics (12 atoms, 75 k-points, 9,375-point k-mesh for the optics, 111 bands): 38 s on 16 vCPUs (AMD EPYC).", "r²SCAN single point with independent-particle optics (12 atoms, 75 k-points, 111 bands, k·p interpolation between the k-points): 23 s on 4 vCPUs (AMD EPYC).", "Together these used 2.4 vCPU-hours."]}}